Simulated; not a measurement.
{"formula": "BaIn2O4", "space_group": "P2_1/c", "property": "the gap in a hybrid whose exact exchange follows the crystal's screening at every distance", "method": {"name": "a range-separated dielectric-dependent hybrid, starting from the crystal as relaxed in r²SCAN", "program": "dft", "run_in": "DD-RSH-CAM with spin–orbit coupling", "in_general": "DD-RSH-CAM (Chen et al., 2018, Phys. Rev. Materials 2, 073803) has full exact exchange at short range, and at long range a share 1/ε∞, by r²SCAN. Elements beyond Ni bring spin–orbit coupling, except beside some lanthanides. Zero-point motion is omitted. On 37 semiconductors without O or Cu, at measured cells, its mean error was 0.16 eV, and plain HSE06's 0.22. Many oxides' gaps are 0.5 to 1 eV too wide. The DFT code gives the permittivity, the screening and the levels. Our own scripts fit the range, and find the band edges, taking levels between the k-mesh's points from a like hybrid of shorter range."}, "notes": ["The DFT code calculated the crystal as relaxed in r²SCAN, with no atom moved, and made its orbitals self-consistent in the dielectric-dependent hybrid DD-RSH-CAM. Here its share of exact exchange falls from 100% at short range to 23.0% at long range, and the rest is PBE's. The share is half way down when two electrons are 0.35 Å apart."], "values": {"band_gap_by_DD-RSH-CAM_in_eV": 3.75, "excess_of_the_least_direct_gap_over_the_band_gap_by_DD-RSH-CAM_in_eV": 0, "electronic_permittivity_by_r²SCAN": 4.36, "inverse_range_of_the_screening_in_Å⁻¹": 1.37}, "structure": {"cell": {"a": 10.424, "b": 5.847, "c": 14.478, "beta": 110.06}, "sites": [["Ba", "4e", 0.0799, 0.2438, 0.4384], ["Ba", "4e", 0.2461, 0.7436, 0.3092], ["In", "4e", 0.0821, 0.2433, 0.1864], ["In", "4e", 0.2729, 0.7496, 0.5701], ["In", "4e", 0.3784, 0.2457, 0.6929], ["In", "4e", 0.4445, 0.2462, 0.4462], ["O", "4e", 0.0089, 0.0175, 0.2677], ["O", "4e", 0.0914, 0.6948, 0.4463], ["O", "4e", 0.1881, 0.0419, 0.6149], ["O", "4e", 0.2155, 0.5069, 0.6543], ["O", "4e", 0.2833, 0.2025, 0.8168], ["O", "4e", 0.367, 0.5755, 0.9803], ["O", "4e", 0.419, 0.0523, 0.065], ["O", "4e", 0.4614, 0.5958, 0.1917]], "relaxed_in": "r²SCAN", "starting_structure": "a calculated one from the Materials Project"}, "notes_on_the_results": {"notes": ["The share at long range is the inverse of the electronic permittivity, which by perturbation theory in r²SCAN is 4.36, the mean of the principal values 4.30, 4.38 and 4.38.", "The inverse range, μ = 1.37 Å⁻¹, is fitted to the screening, as calculated at 1894 wavevectors in the random-phase approximation on r²SCAN's bands.", "Band gap in DD-RSH-CAM, with spin–orbit coupling: 3.75 eV, direct, at Γ. Without the coupling the band gap is the same. The change that the coupling makes was found on a coarser k-mesh."]}, "run_times": {"this_calculation": ["r²SCAN DFPT permittivity and Born charges with their ground state (56 atoms, 18 k-points, further k-points of its own for the field's response): 5.7 min on 16 vCPUs (AMD EPYC).", "RPA@r²SCAN dielectric matrix at one q-point with its ground state (56 atoms, 2 k-points, 3,458 empty bands, 100 eV screening cutoff): 11 min on 16 vCPUs (Intel Xeon).", "DD-RSH-CAM single point, 2 runs (56 atoms): 4.3 min (12 k-points) and 8.6 min (9 k-points) on 32 vCPUs.", "DD-RSH-CAM's screened stand-in single point with band energies, 2 runs (56 atoms): 6.8 min (12 k-points, bands at 7 k-points) and 9.4 min (9 k-points, bands at 8 k-points) on 32 vCPUs (AMD EPYC).", "r²SCAN+SOC single point with band energies (56 atoms, 12 k-points, with a search for the band edges over many further k-points): 61 s on 16 vCPUs (AMD EPYC).", "DD-RSH-CAM+SOC single point (56 atoms, 9 k-points): 1.7 h on 32 vCPUs (Intel Xeon).", "Together these used 76 vCPU-hours."]}}